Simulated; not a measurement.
{"material": "amorphous Mg₀.₆Zr₀.₄O₁.₄ on monolayer MoS₂", "family": "amorphous insulators on monolayer channels", "design": {"channel": "MoS2", "host": "Mg", "guest": "Zr", "share": 0.4, "nitrogen": 0}, "what": "one periodic stack of amorphous Mg₀.₆Zr₀.₄O₁.₄ and monolayer MoS₂, with two interfaces", "formula": "Mg31Mo12Zr21H8O77S24", "method": "A stack is periodic, with one perfect trigonal prismatic sheet of 12 formula units between the two faces of a film of the insulator. The film was melted and quenched alone by the learned potential PET-MAD, with every mass set to 25 u, and four hydrogens on each face, which extra anions balance (two H₂O in an oxide). Restraints kept it within 21 Å, the anions apart, and each hydrogen on an anion near its face. That potential, with D3's dispersion, laid the sheet on the film and set the stack's height. Then r²SCAN+rVV10 relaxed its atoms for up to about eight steps at Γ, and r²SCAN at one other k-point lined up the sheet and the film's middle by the potentials at their atoms. The insulator's edges are medians over 6 cells of the glass alone, which PET-MAD quenched and r²SCAN relaxed. They are from PBE0 with 1/ε∞ of exact exchange, in one snapshot of PET-MAD's zero-point and 300 K vibrations. The sheet is cut from the 2H crystal, as r²SCAN+rVV10 relaxes that. Its edges are the free sheet's in HSE06, each moved as spin–orbit coupling moves r²SCAN's. The code is our DFT code, but for the crystal, the spin–orbit shifts and the glass's ε∞, which are VASP's.", "check_against_measurements": {"summary": "This method failed its check, against 20 barriers for holes by photoemission on MoS₂ and WS₂ of one or more layers. A change of insulator was 1.31 eV off (root mean square), where 0.5 was allowed and predicting no change gives 1.28. The values were 1.0 eV off, and the worst, one each of TiO₂ and ZnO, 2.5 eV. Three changes of channel on silica were 0.95 eV off, against 0.57. Six conduction edges by internal photoemission were from 0.4 eV too low to 1.4 eV too high. These figures are from before hydrogen was tethered to the anions in the melt. The channel's gap, which the barrier for electrons subtracts, is unchecked, as are the density, the permittivity and the bonds.", "properties": {}}, "caveats": ["The barriers rest on the dipoles of the film's faces, which the potential and the assumed amount of hydrogen set, and the standard errors leave that out. The potential feels no long-range field, and nothing keeps a film unpolarised. So a stack's barriers are for the film's middle, between faces whose own can differ by 2 eV. An insulator that is grown on a sheet may meet it quite differently, and its screening of the sheet's gap isn't included.", "A stack has a gap if r²SCAN gives it over 0.3 eV at its one k-point. The others are averaged in, and the mean is unsound if they are the majority.", "By our own rule, a cell is partly crystallised if its cations' strongest Bragg peak is over half a perfect crystal's. Glassy ones have 0.15 to 0.4 of it, and some lie between.", "The hybrid's gaps of these glasses can miss those of real films by about 2 eV either way. Silica's is 9.9 eV against a measured 8.9 (Afanas'ev and Stesmans, 2000).", "The quick quench leaves defects in some films, such as molecules of water, or silicon with under four anions."], "this_stack": {"electron_barrier_ev": 2.758, "hole_barrier_ev": 1.171, "r2scan_gap_at_one_k_point_ev": 1.769}, "mean_of_all_stacks": {"electron_barrier_ev": 2.899, "hole_barrier_ev": 1.03, "percent_with_a_gap": 100.0}, "partly_crystallised": false, "strongest_bragg_peak_of_the_cations": 0.303, "closest_pair_across_without_hydrogen": {"atoms": "S–O", "angstrom": 2.92}, "hydrogens_on_no_anion": 0, "quench_ps": 15.3, "structure_from_learned_potential": {"lattice_angstrom": [[11.0, 0.0, 0.0], [-5.5, 9.526, 0.0], [0.0, 0.0, 24.642]], "sites_fractional": [["Mo", 0.1616, 0.6534, 0.0578], ["S", 0.828, 0.3192, 0.9951], ["S", 0.8283, 0.3201, 0.1213], ["Mo", 0.3277, 0.9861, 0.0583], ["S", 0.9949, 0.6533, 0.9948], ["S", 0.9956, 0.6541, 0.1211], ["Mo", 0.1603, 0.1522, 0.0584], ["S", 0.8292, 0.8208, 0.9951], ["S", 0.8286, 0.8194, 0.1203], ["Mo", 0.3279, 0.4877, 0.0581], ["S", 0.9947, 0.1537, 0.9951], ["S", 0.9922, 0.1533, 0.1211], ["Mo", 0.4938, 0.8193, 0.0577], ["S", 0.1617, 0.4867, 0.9949], ["S", 0.1614, 0.4874, 0.1211], ["Mo", 0.4948, 0.3192, 0.0589], ["S", 0.1622, 0.9872, 0.9951], ["S", 0.161, 0.9862, 0.1215], ["Mo", 0.6612, 0.6527, 0.0576], ["S", 0.3283, 0.3199, 0.9956], ["S", 0.3265, 0.3207, 0.121], ["Mo", 0.8268, 0.9864, 0.0579], ["S", 0.4943, 0.6529, 0.9947], ["S", 0.4952, 0.6538, 0.121], ["Mo", 0.661, 0.1532, 0.0582], ["S", 0.328, 0.8204, 0.9948], ["S", 0.3277, 0.8195, 0.1209], ["Mo", 0.8294, 0.4866, 0.058], ["S", 0.4945, 0.1532, 0.9954], ["S", 0.4946, 0.1524, 0.1218], ["Mo", 0.996, 0.82, 0.0578], ["S", 0.6605, 0.4833, 0.9958], ["S", 0.6645, 0.4889, 0.1208], ["Mo", 0.995, 0.3207, 0.0581], ["S", 0.6605, 0.9868, 0.9948], ["S", 0.6595, 0.9862, 0.1206], ["Mg", 0.6404, 0.3464, 0.655], ["O", 0.8514, 0.8475, 0.6985], ["O", 0.1397, 0.5092, 0.479], ["Mg", 0.4738, 0.4324, 0.4898], ["O", 0.6006, 0.4931, 0.5521], ["Mg", 0.4687, 0.9867, 0.6147], ["O", 0.7785, 0.1865, 0.4089], ["O", 0.8375, 0.2073, 0.2925], ["Zr", 0.3433, 0.1441, 0.6777], ["O", 0.7944, 0.3363, 0.6158], ["Zr", 0.4435, 0.477, 0.6044], ["O", 0.6216, 0.673, 0.6238], ["O", 0.5063, 0.1447, 0.503], ["Mg", 0.6674, 0.2289, 0.5558], ["Mg", 0.1235, 0.3529, 0.6499], ["O", 0.6597, 0.3794, 0.8328], ["O", 0.4498, 0.0386, 0.4103], ["O", 0.3034, 0.4264, 0.3187], ["O", 0.4266, 0.7866, 0.6127], ["Zr", 0.7923, 0.4585, 0.7639], ["O", 0.2414, 0.6744, 0.8364], ["Mg", 0.4508, 0.7103, 0.6844], ["O", 0.6575, 0.2646, 0.3433], ["Mg", 0.6995, 0.6506, 0.6956], ["O", 0.868, 0.6961, 0.2766], ["Mg", 0.9602, 0.7928, 0.7541], ["Mg", 0.1362, 0.0746, 0.7769], ["Mg", 0.9559, 0.3156, 0.4592], ["Mg", 0.9555, 0.2544, 0.7508], ["O", 0.426, 0.432, 0.8173], ["O", 0.8142, 0.6697, 0.4788], ["Mg", 0.8844, 0.0887, 0.3759], ["O", 0.7682, 0.6318, 0.7754], ["O", 0.2051, 0.0463, 0.616], ["Mg", 0.1779, 0.3883, 0.5326], ["O", 0.4618, 0.94, 0.3073], ["Mg", 0.4774, 0.517, 0.2738], ["Mg", 0.184, 0.5005, 0.3423], ["O", 0.9457, 0.0209, 0.3135], ["O", 0.1048, 0.4802, 0.5901], ["O", 0.8708, 0.5229, 0.4024], ["O", 0.5194, 0.3976, 0.2295], ["O", 0.5578, 0.768, 0.8395], ["Zr", 0.764, 0.6984, 0.5612], ["O", 0.9273, 0.4038, 0.7961], ["Mg", 0.2129, 0.8215, 0.698], ["O", 0.175, 0.3975, 0.7665], ["O", 0.7999, 0.3509, 0.4934], ["Zr", 0.3521, 0.4016, 0.7386], ["Zr", 0.3715, 0.3385, 0.3714], ["Mg", 0.5605, 0.3158, 0.2904], ["O", 0.3343, 0.664, 0.3781], ["Mg", 0.6874, 0.5504, 0.3991], ["Mg", 0.7622, 0.81, 0.4426], ["Mg", 0.9297, 0.1253, 0.2498], ["Mg", 0.8058, 0.1725, 0.6374], ["O", 0.122, 0.7366, 0.5086], ["O", 0.2919, 0.3729, 0.4452], ["O", 0.1254, 0.1849, 0.239], ["O", 0.3217, 0.9216, 0.5582], ["O", 0.9425, 0.891, 0.5871], ["O", 0.3712, 0.1754, 0.3148], ["O", 0.9308, 0.0018, 0.4373], ["O", 0.7761, 0.1355, 0.7129], ["O", 0.4748, 0.3734, 0.6702], ["Mg", 0.1128, 0.8636, 0.5732], ["Mg", 0.1445, 0.0857, 0.3012], ["O", 0.7879, 0.529, 0.68], ["O", 0.7018, 0.6152, 0.8878], ["Zr", 0.926, 0.5742, 0.4894], ["O", 0.6692, 0.0492, 0.5801], ["Zr", 0.0036, 0.7192, 0.3473], ["O", 0.0291, 0.3356, 0.3809], ["O", 0.5476, 0.6191, 0.4401], ["Mg", 0.5652, 0.8482, 0.5516], ["Mg", 0.8806, 0.0364, 0.5511], ["Zr", 0.0239, 0.0204, 0.6611], ["O", 0.7904, 0.9341, 0.2293], ["O", 0.9791, 0.0891, 0.7485], ["O", 0.625, 0.2786, 0.734], ["O", 0.5631, 0.4655, 0.3343], ["O", 0.6903, 0.9186, 0.3575], ["O", 0.5248, 0.6073, 0.7366], ["Zr", 0.1235, 0.5487, 0.7684], ["O", 0.1368, 0.9523, 0.7143], ["O", 0.3, 0.7173, 0.7348], ["O", 0.8925, 0.6058, 0.5695], ["O", 0.1937, 0.1423, 0.3825], ["Zr", 0.9594, 0.5285, 0.6409], ["Zr", 0.3264, 0.9813, 0.3413], ["O", 0.4995, 0.1862, 0.6126], ["O", 0.1987, 0.2276, 0.6822], ["Zr", 0.8799, 0.3633, 0.3452], ["O", 0.1794, 0.8333, 0.4006], ["Zr", 0.4453, 0.83, 0.7987], ["O", 0.7262, 0.8456, 0.5216], ["O", 0.8304, 0.7431, 0.3719], ["Mg", 0.5851, 0.0755, 0.7312], ["O", 0.1358, 0.7261, 0.6264], ["Zr", 0.5955, 0.6124, 0.8212], ["O", 0.4032, 0.7939, 0.492], ["O", 0.5418, 0.3606, 0.4307], ["O", 0.5732, 0.8789, 0.7336], ["O", 0.3386, 0.2008, 0.7615], ["Mg", 0.4976, 0.2137, 0.8023], ["O", 0.0387, 0.5591, 0.3189], ["O", 0.0185, 0.2108, 0.5067], ["O", 0.4029, 0.9949, 0.6891], ["O", 0.4899, 0.0268, 0.8051], ["Mg", 0.3512, 0.1425, 0.5553], ["O", 0.5704, 0.7131, 0.2821], ["O", 0.047, 0.9046, 0.8197], ["Zr", 0.3563, 0.6079, 0.4516], ["O", 0.9661, 0.151, 0.6211], ["Mg", 0.4926, 0.788, 0.3332], ["O", 0.2047, 0.0301, 0.4963], ["Zr", 0.312, 0.9223, 0.4743], ["Zr", 0.1238, 0.1341, 0.458], ["O", 0.0197, 0.6479, 0.7353], ["O", 0.0135, 0.4176, 0.6937], ["Zr", 0.6218, 0.2301, 0.4353], ["O", 0.3677, 0.5702, 0.5427], ["O", 0.1362, 0.8947, 0.3035], ["O", 0.3231, 0.5041, 0.6624], ["Zr", 0.2511, 0.6835, 0.5646], ["Mg", 0.7785, 0.963, 0.7328], ["Mg", 0.6545, 0.0774, 0.3309], ["Zr", 0.7746, 0.8249, 0.303], ["O", 0.321, 0.3116, 0.5512], ["H", 0.4868, 0.3587, 0.1942], ["H", 0.7095, 0.8932, 0.2061], ["H", 0.1907, 0.2389, 0.2111], ["H", 0.9066, 0.7034, 0.2409], ["H", 0.2252, 0.6499, 0.8742], ["H", 0.6811, 0.4354, 0.8656], ["H", 0.7352, 0.6727, 0.9196], ["H", 0.0083, 0.8798, 0.8554]]}, "structure_after_r2scan": {"lattice_angstrom": [[11.0, 0.0, 0.0], [-5.5, 9.526, 0.0], [0.0, 0.0, 24.642]], "sites_fractional": [["Mo", 0.1669, 0.6211, 0.0517], ["S", 0.8333, 0.2876, 0.9881], ["S", 0.8336, 0.2871, 0.1151], ["Mo", 0.3335, 0.9545, 0.0518], ["S", 1.0, 0.6214, 0.9884], ["S", 0.0005, 0.6208, 0.1154], ["Mo", 0.1658, 0.1204, 0.052], ["S", 0.8344, 0.7885, 0.9896], ["S", 0.8333, 0.7876, 0.1154], ["Mo", 0.3337, 0.4548, 0.0517], ["S", 0.9998, 0.1205, 0.9882], ["S", 0.9987, 0.1208, 0.1151], ["Mo", 0.4997, 0.7868, 0.0515], ["S", 0.1672, 0.4548, 0.9882], ["S", 0.1666, 0.4542, 0.115], ["Mo", 0.5004, 0.2874, 0.0522], ["S", 0.1665, 0.9543, 0.9886], ["S", 0.1672, 0.9547, 0.1156], ["Mo", 0.6667, 0.6202, 0.0519], ["S", 0.3334, 0.2872, 0.9886], ["S", 0.3322, 0.2873, 0.1149], ["Mo", 0.8331, 0.9547, 0.0519], ["S", 0.5007, 0.6204, 0.9882], ["S", 0.5002, 0.6208, 0.1153], ["Mo", 0.6665, 0.121, 0.0515], ["S", 0.3334, 0.7877, 0.9882], ["S", 0.3335, 0.7875, 0.1151], ["Mo", 0.8336, 0.454, 0.0518], ["S", 0.4999, 0.1213, 0.9883], ["S", 0.5003, 0.1207, 0.1154], ["Mo", 0.0008, 0.788, 0.0523], ["S", 0.6662, 0.453, 0.9888], ["S", 0.6684, 0.4546, 0.1152], ["Mo", 0.0001, 0.2875, 0.0514], ["S", 0.6665, 0.9541, 0.9881], ["S", 0.6653, 0.954, 0.1145], ["Mg", 0.6388, 0.3567, 0.6567], ["O", 0.8487, 0.8562, 0.7015], ["O", 0.1389, 0.5154, 0.4791], ["Mg", 0.4721, 0.4407, 0.4913], ["O", 0.5992, 0.5016, 0.5537], ["Mg", 0.4674, 0.9959, 0.6162], ["O", 0.7745, 0.1957, 0.4098], ["O", 0.8336, 0.2166, 0.2922], ["Zr", 0.3421, 0.1529, 0.6795], ["O", 0.7932, 0.3458, 0.6175], ["Zr", 0.4421, 0.4872, 0.6059], ["O", 0.621, 0.6806, 0.6262], ["O", 0.5044, 0.1536, 0.5045], ["Mg", 0.6661, 0.239, 0.5573], ["Mg", 0.1221, 0.3617, 0.652], ["O", 0.6631, 0.3836, 0.8358], ["O", 0.4466, 0.0458, 0.4113], ["O", 0.2983, 0.4306, 0.3181], ["O", 0.4266, 0.7961, 0.6141], ["Zr", 0.7921, 0.4673, 0.7659], ["O", 0.2389, 0.6811, 0.8386], ["Mg", 0.4489, 0.7196, 0.6867], ["O", 0.6551, 0.2749, 0.344], ["Mg", 0.6976, 0.6591, 0.6981], ["O", 0.864, 0.7028, 0.2788], ["Mg", 0.958, 0.8006, 0.7563], ["Mg", 0.1349, 0.0827, 0.7794], ["Mg", 0.9544, 0.3243, 0.4607], ["Mg", 0.9537, 0.2627, 0.7536], ["O", 0.4266, 0.4367, 0.8195], ["O", 0.8149, 0.6802, 0.4811], ["Mg", 0.8802, 0.0984, 0.3777], ["O", 0.7666, 0.6396, 0.7788], ["O", 0.2032, 0.0551, 0.6181], ["Mg", 0.1758, 0.3966, 0.5341], ["O", 0.4564, 0.9491, 0.3071], ["Mg", 0.4768, 0.5279, 0.2755], ["Mg", 0.181, 0.5068, 0.3437], ["O", 0.9431, 0.0301, 0.3156], ["O", 0.1039, 0.4898, 0.5917], ["O", 0.8694, 0.5338, 0.4035], ["O", 0.516, 0.408, 0.2288], ["O", 0.5501, 0.7722, 0.8433], ["Zr", 0.7632, 0.7067, 0.5636], ["O", 0.9275, 0.4135, 0.7986], ["Mg", 0.2113, 0.8304, 0.7004], ["O", 0.1749, 0.4061, 0.7687], ["O", 0.7985, 0.3609, 0.4945], ["Zr", 0.3496, 0.408, 0.74], ["Zr", 0.368, 0.3468, 0.3727], ["Mg", 0.5568, 0.3253, 0.2913], ["O", 0.3333, 0.67, 0.3789], ["Mg", 0.6826, 0.559, 0.4006], ["Mg", 0.7643, 0.8184, 0.4458], ["Mg", 0.9259, 0.1317, 0.2524], ["Mg", 0.8048, 0.1825, 0.6395], ["O", 0.122, 0.7433, 0.5103], ["O", 0.2889, 0.3806, 0.4462], ["O", 0.1204, 0.1898, 0.238], ["O", 0.3201, 0.9313, 0.5599], ["O", 0.9403, 0.8974, 0.5906], ["O", 0.3676, 0.1841, 0.3152], ["O", 0.9285, 0.0117, 0.4381], ["O", 0.7748, 0.1443, 0.715], ["O", 0.4721, 0.3814, 0.6719], ["Mg", 0.1117, 0.872, 0.5755], ["Mg", 0.1413, 0.0941, 0.3028], ["O", 0.7869, 0.5387, 0.6821], ["O", 0.6929, 0.6137, 0.891], ["Zr", 0.9241, 0.5824, 0.4911], ["O", 0.6696, 0.0591, 0.5813], ["Zr", 0.9999, 0.7259, 0.3495], ["O", 0.0245, 0.3408, 0.3817], ["O", 0.5455, 0.6257, 0.442], ["Mg", 0.5646, 0.8587, 0.5521], ["Mg", 0.8775, 0.0467, 0.5537], ["Zr", 0.0223, 0.0279, 0.663], ["O", 0.7984, 0.9394, 0.2278], ["O", 0.9771, 0.0973, 0.7527], ["O", 0.624, 0.2884, 0.7357], ["O", 0.5598, 0.4748, 0.3352], ["O", 0.6866, 0.9302, 0.3564], ["O", 0.5227, 0.6155, 0.7396], ["Zr", 0.1226, 0.557, 0.7699], ["O", 0.1339, 0.9604, 0.7164], ["O", 0.2986, 0.7271, 0.7369], ["O", 0.8922, 0.6147, 0.5714], ["O", 0.1921, 0.1499, 0.3839], ["Zr", 0.958, 0.5378, 0.6424], ["Zr", 0.3217, 0.9897, 0.3424], ["O", 0.4982, 0.195, 0.6143], ["O", 0.1965, 0.2356, 0.6847], ["Zr", 0.876, 0.3712, 0.3465], ["O", 0.1754, 0.8403, 0.4015], ["Zr", 0.4427, 0.8394, 0.8014], ["O", 0.7261, 0.8542, 0.5239], ["O", 0.8259, 0.7524, 0.3738], ["Mg", 0.5836, 0.0849, 0.7337], ["O", 0.135, 0.7351, 0.6286], ["Zr", 0.5902, 0.6193, 0.8228], ["O", 0.4026, 0.8035, 0.4931], ["O", 0.5374, 0.3676, 0.4314], ["O", 0.5718, 0.8871, 0.7371], ["O", 0.3368, 0.2084, 0.7631], ["Mg", 0.4967, 0.2242, 0.8046], ["O", 0.0352, 0.5664, 0.3203], ["O", 0.0169, 0.2187, 0.5085], ["O", 0.4015, 0.0035, 0.6911], ["O", 0.4885, 0.0369, 0.808], ["Mg", 0.3489, 0.1511, 0.5571], ["O", 0.57, 0.7248, 0.2815], ["O", 0.05, 0.9119, 0.8221], ["Zr", 0.3541, 0.6164, 0.4532], ["O", 0.9643, 0.1589, 0.6238], ["Mg", 0.4887, 0.7974, 0.333], ["O", 0.2021, 0.0383, 0.4974], ["Zr", 0.3088, 0.9297, 0.476], ["Zr", 0.1216, 0.1425, 0.4594], ["O", 0.0176, 0.6561, 0.7379], ["O", 0.0125, 0.4269, 0.6957], ["Zr", 0.6169, 0.237, 0.4365], ["O", 0.3663, 0.5785, 0.544], ["O", 0.1322, 0.903, 0.3048], ["O", 0.3219, 0.5125, 0.6647], ["Zr", 0.2503, 0.6929, 0.5667], ["Mg", 0.7775, 0.9723, 0.7358], ["Mg", 0.6493, 0.0868, 0.3307], ["Zr", 0.773, 0.8343, 0.3052], ["O", 0.3199, 0.3207, 0.5533], ["H", 0.4714, 0.3601, 0.1957], ["H", 0.7128, 0.8949, 0.2072], ["H", 0.1996, 0.2718, 0.2235], ["H", 0.9059, 0.7158, 0.2433], ["H", 0.2326, 0.6498, 0.8755], ["H", 0.6814, 0.4455, 0.8667], ["H", 0.7813, 0.6893, 0.9031], ["H", 0.0236, 0.891, 0.8593]]}, "definitions": "The barrier for holes is the channel's valence edge less the insulator's, and that for electrons is the insulator's conduction edge less the channel's. By our own rule, the glass's valence edge passes over one filled level for every 20 anions, which in oxides usually puts it 0.2 to 0.7 eV under the highest, and with nitrogen can put it further. Its conduction edge passes over up to as many empty levels that are spread over fewer than ten atoms.", "run_times": ["r²SCAN and HSE06 on the channel in our DFT code, 2 runs (3 to 12 atoms): 8 to 30 s each on 16 vCPUs (AMD EPYC, Intel Xeon).", "melt, quench and vibrations of the glass with PET-MAD, 6 runs (113 atoms): 1,947 to 2,046 s each on 4 vCPUs (AMD EPYC).", "r²SCAN relaxation of the glass in our DFT code, 6 runs (113 atoms): 136 to 338 s each on 16 vCPUs (AMD EPYC, Intel Xeon).", "levels of the glass in our DFT code, once with HSE06 and twice with dielectric-dependent PBE0, 6 runs (113 atoms): 216 to 600 s each on 16 vCPUs (AMD EPYC, Intel Xeon).", "melt and quench of the film with PET-MAD, 16 runs (137 atoms): 1,889 to 3,010 s each on 4 vCPUs (AMD EPYC).", "relaxation of the sheet on the film with PET-MAD and D3, 16 runs (173 atoms): 485 to 681 s each on 4 vCPUs (AMD EPYC).", "r²SCAN+rVV10 relaxation of the stack in our DFT code, 16 runs (173 atoms): 61 to 144 s each on 16 vCPUs (AMD EPYC, Intel Xeon)."]}